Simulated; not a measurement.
{"formula": "GaAlSb2", "space_group": "I-42d", "property": "point defect", "of": {"defect": "Si on Al's site"}, "method": {"name": "HSE06 supercell at one k-point, with the atoms held where r²SCAN+rVV10 left them after a search in PBEsol, and corrected for its size", "program": "VASP 6.6.1, with our DFT code for the band gap and the permittivities, and pydefect 0.10.1 for the correction", "known_error": "Twenty donors' levels were 0.13 eV from measured ones on average, but the eight deeper than 0.1 eV were 0.3 off and the worst 1.2."}, "notes": ["Charges from +1 to −3 were calculated, in a supercell of 48 atoms whose images lie 11.5 Å apart. There, at one mean-value k-point, away from Γ, VASP relaxed 20 defect structures with PBEsol, and then, with r²SCAN+rVV10, the best at each charge that the defect held. A relaxation stops, often at its first step in the second functional, once it is predicted to gain under 4 meV more in the first or 8 meV in the second, and that gain is counted. One that runs out of steps may have up to 50 meV left. The size correction (after Kumagai and Oba) uses a static permittivity of 13.4 to 13.5 by axis.", "Only the nearest neighbours are listed, so longer bonds may be left out.", "The remaining notes are on the crystal's structure and ground state.", "Without spin–orbit coupling, a narrow gap in r²SCAN+rVV10 of a compound of Sb, Te, Hg or Tl can be too wide as well as too narrow.", "With spin–orbit coupling a gap in r²SCAN+rVV10 is usually too narrow, so it needn't be nearer the real one than the gap without."], "caution": "Some of these results are doubtful; see the notes after them.", "structure": {"cell": {"a": 6.141, "c": 12.228}, "sites": [["Ga", "4a", 0, 0, 0], ["Al", "4b", 0, 0, 0.5], ["Sb", "8d", 0.2476, 0.25, 0.125]], "relaxed_in": "r²SCAN+rVV10", "starting_structure": "a calculated one from the Alexandria database"}, "values": {"host_band_gap_eV": 1.42, "stable_charges": [1, 0], "transition_levels": [{"charges": "+1/0", "above_valence_band_eV": null, "below_conduction_band_eV": null}]}, "ground_state": {"method": "r²SCAN+rVV10", "program": "our DFT code", "energy_above_hull_meV_per_atom": 3, "magnetic_order": "none"}, "notes_on_the_results": {"notes": ["VASP then ran HSE06 on three of the defect's structures and on the perfect cell, with the atoms held. Those are the states that were stable in r²SCAN or might become so, and the hybrid hasn't tested any other charge. The valence-band top is the perfect cell's highest level, moved by r²SCAN's step from its k-point to the true top, and the gap of 1.4 eV is HSE06's by our DFT code. These values leave out spin–orbit coupling, which narrows the ground state's gap by 0.21 eV.", "A carrier is widely spread in the hybrid. In so small a cell its exchange with itself and the size correction then make its level too deep, so that isn't settled.", "As the Fermi level rises through the gap, the defect's charge goes from +1 to 0. (+1/0) isn't settled, and came out 1.39 eV above the valence-band top and 0.02 eV below the conduction-band bottom. No negative state was found to be stable in the gap (though the crossing (0/−1) lies only 0.01 eV inside the conduction band).", "Counting from the valence-band top, the study from r²SCAN+rVV10's energies, in the same gap, has (+1/−1) at 1.26 eV.", "At a charge of +1, it has 4 Sb at 2.62 Å, where Al had 4 Sb at 2.66 Å. At a charge of 0, with one unpaired electron and 53% of the atoms' spin on one Si and two Sb, it has 4 Sb at 2.65 Å, where Al had 4 Sb at 2.66 Å.", "At a charge of 0 a carrier has a wide orbital, which in so small a cell gains up to 0.09 eV too much by exchange with itself, so it may be bound that much less."]}, "run_times": {"this_property": ["Our DFT code, r²SCAN single point, 2 runs (8 atoms): 7 s (36 k-points) and 7 s (200 k-points) on 4 vCPUs (AMD EPYC).", "Our DFT code, r²SCAN single point with band energies, 3 runs (8 atoms): from 7 s (75 k-points, bands at 4 k-points) to 10 s (36 k-points, bands at 49 k-points) on 4 vCPUs (AMD EPYC), summing to 25 s.", "Our DFT code, HSE06 single point with band energies (8 atoms, 75 k-points, bands at 5 k-points): 89 s on 16 vCPUs (AMD EPYC).", "Our DFT code, r²SCAN DFPT Γ-point phonons, permittivity and Born charges with their ground state (8 atoms, 5×5×5 k-mesh, 9×9×9 k-mesh for the density and further k-points of its own for the field's response): 80 s on 16 vCPUs (AMD EPYC).", "pydefect, finite-size charge corrections, 23 runs: 2 to 3 s each on 4 vCPUs, summing to 55 s.", "Its runs, timed or not, include those on the perfect crystal, and the semilocal search for the defect's structures."]}}